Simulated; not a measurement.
{"formula": "La2Pd3Al", "space_group": "P6_3/mmc", "property": "plasma frequency and Fermi velocity", "method": {"name": "r²SCAN", "program": "The DFT code and BoltzTraP2 26.3.1", "known_error": "In our tests on 28 metals, its plasma frequencies missed the measured ones by 13% in the median and were mostly too high, most of all in the magnets Fe and FeSn, at 1.7 and 2.6 times the measured."}, "notes": ["BoltzTraP2 interpolated the bands from 1224 irreducible k-points. The sums over the Fermi surface are at 300 K, without spin–orbit coupling. The plasma frequency is Drude's, unscreened. All electrons are taken to have one mean free path λ, which isn't calculated. Correlations that make electrons heavier are left out."], "structure": {"cell": {"a": 5.751, "c": 8.462}, "sites": [["La", "4f", "1/3", "2/3", 0.0616], ["Pd", "6h", 0.8342, 0.6684, 0.25], ["Al", "2a", 0, 0, 0]], "relaxed_in": "r²SCAN", "starting_structure": "a calculated one from the Alexandria database"}, "values": {"plasma_frequency_eV": 2.8, "rms_fermi_velocity_1e5_m_per_s": 2.51, "resistivity_times_mean_free_path_1e-16_ohm_m2": 18.3, "lowest_plasma_frequency_eV": 2.31, "highest_plasma_frequency_eV": 3.58, "resistivity_times_mean_free_path_along_best_axis_1e-16_ohm_m2": 12.6, "resistivity_times_mean_free_path_along_worst_axis_1e-16_ohm_m2": 23.6}, "ground_state": {"method": "r²SCAN", "program": "dft", "energy_above_hull_meV_per_atom": 54, "magnetic_order": "none"}, "notes_on_the_results": {"notes": ["The plasma frequency is 2.31 eV in the ab plane and 3.58 along c, with a root mean square of 2.80. On their own k-mesh, these sums have 0.96 states per eV and atom at the Fermi level.", "The resistivity times λ is 23.6 × 10⁻¹⁶ Ω m² in the ab plane and 12.6 along c, with a harmonic mean of 18.3."]}, "run_times": {"this_property": ["r²SCAN single point with band energies (12 atoms, 245 k-points, bands at 40 k-points): 21 s on 4 vCPUs (AMD EPYC).", "r²SCAN single point with band energies, 9 runs (12 atoms, 245 k-points): from 12 s (bands at 180 k-points) to 28 s (bands at 612 k-points) on 16 vCPUs (AMD EPYC), summing to 3.3 min.", "BoltzTraP2, band interpolation and Boltzmann transport, 5 runs (12 atoms, 8 bands): from 3 s (40 irreducible k-points) to 14 s (1,224 irreducible k-points) on 4 vCPUs (Intel Xeon), summing to 28 s.", "Together these used 56 vCPU-minutes."]}}